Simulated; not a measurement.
{"material": "K(110) on ZnF₂(110) (rutile structure)", "family": "metal films on ceramics with which they would react", "design": {"metal": "K(110)", "substrate": "ZnF2(110)"}, "interface": "K(110) on ZnF₂(110) (rutile structure)", "metal_structure": "bcc", "model": "A clean film on a clean face, at 0 K. It is strained to a common cell with at least six of its atoms to a layer, and never to a smaller one or a multiple of that, even where the two lattices match, so it usually meets the face at many different sites. The work of adhesion is the work to part them, or twice the metal's surface energy if that is less. The contact angle follows from it by the Young–Dupré equation.", "method": "r²SCAN+rVV10 with PAW at 450 eV, in the DFT code. The learned potential PET-MAD searched for the face's reconstruction and the film's placing, and DFT relaxed the lowest that it found, with the ceramic's lower half held and the film's outer layers rigid. There is no dipole correction. Each material's crystal and surface energy, and an insulator's band edges, were calculated once beforehand, and aren't among this design's timed runs.", "check_against_measurements": {"summary": "This method failed its check. On 45 pairs that would react, changes in the work of adhesion were 1.3 J/m² from those of liquid drops, mostly read at second hand, where 0.45 was allowed and predicting none gives 0.94. Under half of the large changes had the right sign. The drops' works were divided by 0.78, for temperature. A real drop lies on the products of its reaction, while this film lies on the unreacted crystal. The angle was not scored, and the height and any barrier are unchecked.", "properties": {}}, "warnings": ["A barrier below about 1 eV may be no barrier at all, since r²SCAN's Fermi level stops near its own conduction edge, which lies up to 0.8 eV below HSE06's."], "caution": "Some of these results are doubtful; see the notes after them.", "work_of_adhesion_J_per_m2": 0.26, "work_to_part_J_per_m2": 0.8, "work_to_part_before_sides_relax_J_per_m2": 1.1, "work_to_part_by_PET_MAD_J_per_m2": 0.92, "given_back_as_sides_relax_J_per_m2": {"film": 0.05, "ceramic": 0.25}, "contact_angle_degrees": 0, "metal_surface_energy_J_per_m2": 0.13, "ceramic_surface_energy_mean_of_both_faces_J_per_m2": 0.74, "first_layer_above_highest_ceramic_atom_angstrom": 1.59, "first_layer_to_nearest_ceramic_atom": {"K–F": {"least_angstrom": 2.41, "mean_angstrom": 2.53, "film_atoms": 6, "film_atoms_near_the_least": 6, "near_means_within_angstrom": 0.35}, "K–Zn": {"least_angstrom": 3.29, "mean_angstrom": 3.35, "film_atoms": 6, "film_atoms_near_the_least": 6, "near_means_within_angstrom": 0.35}}, "in_the_top_angstrom_of_a_cell_of_the_bare_face": "1 F", "area_angstrom2": 123.9, "film_principal_strains": [0.02, 0.0188], "angle_as_laid_between_film_shortest_in_plane_bond_and_face_shortest_repeat_degrees": 0.0, "k_mesh": [3, 2, 1], "electron_barrier_with_HSE06_edges_eV": 0.08, "ceramic_HSE06_gap_on_its_mesh_eV": 6.19, "barrier_range_over_the_middle_atoms_eV": 0.82, "barrier_definition": "The bulk's HSE06 conduction edge, lined up on the electrostatic potential at the slab's middle atoms, less the slab's r²SCAN+rVV10 Fermi level. The range is the span of those atoms' line-ups. That span is between single sites of a thin, relaxed slab, and isn't the mean's error. In 173 test designs the innermost atoms alone moved the mean by at most about 0.25 eV.", "bulk_HSE06_and_r2SCAN_edges_seconds_on_16_CPUs": 20, "crystals": ["ZnF₂ is indexed in P42/mnm, with a = 4.683 Å, c = 3.118 Å, as DFT relaxed it. It started from the Crystallography Open Database's entry 2103615, which PET-MAD relaxed first."], "structure_relaxed_by_PET_MAD": {"cell_angstrom": [[0.0, 9.355, 0.0], [-13.245, 0.0, 0.0], [0.0, 0.0, 33.466]], "elements": ["F", "F", "F", "F", "F", "F", "F", "F", "F", "F", "F", "F", "F", "F", "F", "F", "F", "F", "Zn", "Zn", "Zn", "Zn", "Zn", "Zn", "Zn", "Zn", "Zn", "Zn", "Zn", "Zn", "F", "F", "F", "F", "F", "F", "F", "F", "F", "F", "F", "F", "F", "F", "F", "F", "F", "F", "F", "F", "F", "F", "F", "F", "Zn", "Zn", "Zn", "Zn", "Zn", "Zn", "Zn", "Zn", "Zn", "Zn", "Zn", "Zn", "F", "F", "F", "F", "F", "F", "F", "F", "F", "F", "F", "F", "F", "F", "F", "F", "F", "F", "F", "F", "F", "F", "F", "F", "Zn", "Zn", "Zn", "Zn", "Zn", "Zn", "Zn", "Zn", "Zn", "Zn", "Zn", "Zn", "F", "F", "F", "F", "F", "F", "K", "K", "K", "K", "K", "K", "K", "K", "K", "K", "K", "K", "K", "K", "K", "K", "K", "K", "K", "K", "K", "K", "K", "K"], "positions_angstrom": [[-3.312, 9.352, 5.5], [-9.934, 9.352, 5.5], [-3.312, 3.115, 5.5], [-9.934, 3.115, 5.5], [-3.312, 6.234, 5.5], [-9.934, 6.234, 5.5], [-5.395, 1.558, 6.632], [-12.018, 1.558, 6.632], [-5.395, 4.676, 6.632], [-12.018, 4.676, 6.632], [-5.395, 7.795, 6.632], [-12.018, 7.795, 6.632], [-1.228, 1.558, 6.632], [-7.851, 1.558, 6.632], [-1.228, 4.676, 6.632], [-7.851, 4.676, 6.632], [-1.228, 7.795, 6.632], [-7.851, 7.795, 6.632], [-0.001, 9.354, 6.827], [-6.623, 9.354, 6.827], [-0.001, 3.117, 6.827], [-6.623, 3.117, 6.827], [-0.001, 6.236, 6.827], [-6.623, 6.236, 6.827], [-3.312, 1.556, 6.641], [-9.934, 1.556, 6.641], [-3.312, 4.675, 6.641], [-9.934, 4.675, 6.641], [-3.312, 7.793, 6.641], [-9.934, 7.793, 6.641], [-3.311, 9.354, 8.071], [-9.934, 9.354, 8.071], [-3.311, 3.117, 8.071], [-9.934, 3.117, 8.071], [-3.311, 6.236, 8.071], [-9.934, 6.236, 8.071], [-0.0, 9.355, 8.789], [-6.623, 9.355, 8.789], [-0.0, 3.118, 8.789], [-6.623, 3.118, 8.789], [-0.0, 6.237, 8.789], [-6.623, 6.237, 8.789], [-2.005, 1.559, 10.085], [-8.628, 1.559, 10.085], [-2.005, 4.678, 10.085], [-8.628, 4.678, 10.085], [-2.005, 7.796, 10.085], [-8.628, 7.796, 10.085], [-4.617, 1.559, 10.085], [-11.24, 1.559, 10.085], [-4.617, 4.678, 10.085], [-11.24, 4.678, 10.085], [-4.617, 7.796, 10.085], [-11.24, 7.796, 10.085], [-3.311, 0.0, 10.085], [-9.934, 0.0, 10.085], [-3.311, 3.118, 10.085], [-9.934, 3.118, 10.085], [-3.311, 6.237, 10.085], [-9.934, 6.237, 10.085], [0.0, 1.559, 10.085], [-6.623, 1.559, 10.085], [0.0, 4.678, 10.085], [-6.623, 4.678, 10.085], [0.0, 7.796, 10.085], [-6.623, 7.796, 10.085], [-0.04, 9.355, 11.441], [-6.6, 9.356, 11.479], [-0.041, 3.112, 11.466], [-6.596, 3.117, 11.441], [-0.036, 6.241, 11.456], [-6.599, 6.234, 11.461], [-3.294, 9.368, 12.24], [-9.92, 9.357, 12.2], [-3.293, 3.102, 12.235], [-9.906, 3.123, 12.174], [-3.304, 6.236, 12.211], [-9.921, 6.239, 12.173], [-5.363, 1.61, 13.824], [-11.977, 1.556, 13.667], [-5.377, 4.638, 13.786], [-12.0, 4.677, 13.667], [-5.343, 7.772, 13.769], [-11.959, 7.808, 13.653], [-1.224, 1.519, 13.852], [-7.868, 1.557, 13.712], [-1.243, 4.702, 13.778], [-7.883, 4.684, 13.696], [-1.211, 7.812, 13.798], [-7.851, 7.785, 13.754], [0.061, 9.352, 13.349], [-6.602, 9.359, 13.414], [0.007, 3.114, 13.394], [-6.68, 3.126, 13.35], [0.046, 6.25, 13.377], [-6.625, 6.22, 13.386], [-3.294, 1.558, 13.549], [-9.923, 1.556, 13.48], [-3.333, 4.675, 13.489], [-9.942, 4.686, 13.494], [-3.256, 7.794, 13.492], [-9.907, 7.806, 13.474], [-3.36, 9.328, 14.893], [-9.879, 9.364, 14.86], [-3.211, 3.143, 14.886], [-9.946, 3.118, 14.748], [-3.294, 6.232, 14.846], [-9.949, 6.25, 14.754], [-4.903, 7.59, 16.466], [-5.18, 12.016, 16.473], [-9.619, 11.425, 16.948], [-14.626, 9.741, 16.523], [-9.383, 7.514, 16.807], [-14.926, 14.229, 16.464], [-2.684, 7.267, 20.519], [-2.718, 11.949, 20.534], [-6.996, 9.759, 20.364], [-11.715, 9.289, 20.478], [-7.042, 14.426, 20.154], [-11.738, 14.031, 20.224], [-4.893, 8.89, 24.218], [-4.893, 13.568, 24.218], [-9.308, 12.009, 24.218], [-13.723, 10.449, 24.218], [-9.308, 7.331, 24.218], [-13.723, 15.127, 24.218], [-2.685, 7.331, 27.966], [-2.685, 12.009, 27.966], [-7.1, 10.449, 27.966], [-11.515, 8.89, 27.966], [-7.1, 15.127, 27.966], [-11.515, 13.568, 27.966]]}, "structure_relaxed_by_DFT": {"cell_angstrom": [[0.0, 9.355, 0.0], [-13.245, 0.0, 0.0], [0.0, 0.0, 33.466]], "elements": ["F", "F", "F", "F", "F", "F", "F", "F", "F", "F", "F", "F", "F", "F", "F", "F", "F", "F", "Zn", "Zn", "Zn", "Zn", "Zn", "Zn", "Zn", "Zn", "Zn", "Zn", "Zn", "Zn", "F", "F", "F", "F", "F", "F", "F", "F", "F", "F", "F", "F", "F", "F", "F", "F", "F", "F", "F", "F", "F", "F", "F", "F", "Zn", "Zn", "Zn", "Zn", "Zn", "Zn", "Zn", "Zn", "Zn", "Zn", "Zn", "Zn", "F", "F", "F", "F", "F", "F", "F", "F", "F", "F", "F", "F", "F", "F", "F", "F", "F", "F", "F", "F", "F", "F", "F", "F", "Zn", "Zn", "Zn", "Zn", "Zn", "Zn", "Zn", "Zn", "Zn", "Zn", "Zn", "Zn", "F", "F", "F", "F", "F", "F", "K", "K", "K", "K", "K", "K", "K", "K", "K", "K", "K", "K", "K", "K", "K", "K", "K", "K", "K", "K", "K", "K", "K", "K"], "positions_angstrom": [[-3.312, 9.352, 5.5], [-9.934, 9.352, 5.5], [-3.312, 3.115, 5.5], [-9.934, 3.115, 5.5], [-3.312, 6.234, 5.5], [-9.934, 6.234, 5.5], [-5.395, 1.558, 6.632], [-12.018, 1.558, 6.632], [-5.395, 4.676, 6.632], [-12.018, 4.676, 6.632], [-5.395, 7.795, 6.632], [-12.018, 7.795, 6.632], [-1.228, 1.558, 6.632], [-7.851, 1.558, 6.632], [-1.228, 4.676, 6.632], [-7.851, 4.676, 6.632], [-1.228, 7.795, 6.632], [-7.851, 7.795, 6.632], [-0.001, 9.354, 6.827], [-6.623, 9.354, 6.827], [-0.001, 3.117, 6.827], [-6.623, 3.117, 6.827], [-0.001, 6.236, 6.827], [-6.623, 6.236, 6.827], [-3.312, 1.556, 6.641], [-9.934, 1.556, 6.641], [-3.312, 4.675, 6.641], [-9.934, 4.675, 6.641], [-3.312, 7.793, 6.641], [-9.934, 7.793, 6.641], [-3.311, 9.354, 8.071], [-9.934, 9.354, 8.071], [-3.311, 3.117, 8.071], [-9.934, 3.117, 8.071], [-3.311, 6.236, 8.071], [-9.934, 6.236, 8.071], [-0.0, 9.355, 8.789], [-6.623, 9.355, 8.789], [-0.0, 3.118, 8.789], [-6.623, 3.118, 8.789], [-0.0, 6.237, 8.789], [-6.623, 6.237, 8.789], [-2.005, 1.559, 10.085], [-8.628, 1.559, 10.085], [-2.005, 4.678, 10.085], [-8.628, 4.678, 10.085], [-2.005, 7.796, 10.085], [-8.628, 7.796, 10.085], [-4.617, 1.559, 10.085], [-11.24, 1.559, 10.085], [-4.617, 4.678, 10.085], [-11.24, 4.678, 10.085], [-4.617, 7.796, 10.085], [-11.24, 7.796, 10.085], [-3.311, 0.0, 10.085], [-9.934, 0.0, 10.085], [-3.311, 3.118, 10.085], [-9.934, 3.118, 10.085], [-3.311, 6.237, 10.085], [-9.934, 6.237, 10.085], [0.0, 1.559, 10.085], [-6.623, 1.559, 10.085], [0.0, 4.678, 10.085], [-6.623, 4.678, 10.085], [0.0, 7.796, 10.085], [-6.623, 7.796, 10.085], [-0.048, 9.353, 11.371], [-6.586, 9.359, 11.448], [-0.053, 3.111, 11.414], [-6.582, 3.122, 11.374], [-0.048, 6.246, 11.392], [-6.586, 6.231, 11.398], [-3.285, 9.368, 12.154], [-9.928, 9.353, 12.11], [-3.299, 3.114, 12.151], [-9.93, 3.122, 12.089], [-3.292, 6.236, 12.136], [-9.927, 6.24, 12.089], [-5.319, 1.69, 13.726], [-11.948, 1.547, 13.484], [-5.359, 4.641, 13.698], [-11.987, 4.684, 13.469], [-5.29, 7.728, 13.637], [-11.939, 7.797, 13.462], [-1.278, 1.473, 13.764], [-7.929, 1.583, 13.521], [-1.301, 4.72, 13.656], [-7.932, 4.69, 13.473], [-1.253, 7.839, 13.744], [-7.913, 7.764, 13.587], [0.068, 9.347, 13.312], [-6.609, 9.362, 13.476], [-0.009, 3.107, 13.407], [-6.701, 3.134, 13.321], [0.021, 6.253, 13.363], [-6.638, 6.224, 13.374], [-3.301, 1.566, 13.5], [-9.938, 1.552, 13.43], [-3.349, 4.682, 13.465], [-9.968, 4.684, 13.457], [-3.26, 7.797, 13.46], [-9.922, 7.804, 13.43], [-3.388, 9.345, 14.871], [-9.947, 9.357, 14.819], [-3.198, 3.156, 14.861], [-9.96, 3.122, 14.692], [-3.282, 6.234, 14.834], [-9.994, 6.241, 14.7], [-4.87, 7.635, 16.327], [-5.16, 11.925, 16.345], [-9.698, 11.306, 16.78], [-14.519, 9.746, 16.311], [-9.365, 7.478, 16.69], [-14.86, 14.192, 16.314], [-2.752, 7.211, 20.463], [-2.758, 11.872, 20.467], [-7.074, 9.879, 20.384], [-11.742, 9.102, 20.437], [-7.048, 14.557, 20.235], [-11.703, 13.81, 20.229], [-4.896, 8.885, 24.145], [-4.896, 13.562, 24.145], [-9.311, 12.003, 24.145], [-13.726, 10.444, 24.145], [-9.311, 7.325, 24.145], [-13.726, 15.121, 24.145], [-2.689, 7.326, 27.894], [-2.689, 12.003, 27.894], [-7.104, 10.444, 27.894], [-11.519, 8.885, 27.894], [-7.104, 15.121, 27.894], [-11.519, 13.562, 27.894]]}, "work_of_adhesion_is_capped": "The calculated work to part is larger than the metal's own work of cohesion, so the work of adhesion is the latter. The work to part is the interface's, and a margin of under about 0.1 J/m² doesn't settle which would break first.", "notes_on_the_results": {"warnings": ["The first layer's atoms have moved sideways against one another by 0.7 Å in rms, so that layer has turned or rearranged under the rest of the film, and the results are for that structure. In PET-MAD this placing takes 0.92 J/m² to part, against a median of 0.91 for all 16.", "The ceramic's top, from which the height is taken, is at its highest F, and 0.20 Å above the bare face's. Of the atoms in its outer 1 Å, 8 of 10 F have risen by 0.15 to 0.23 Å. The rest have kept their heights within 0.1 Å.", "By PET-MAD's energies of known phases, these two would react, by 0.80 eV an atom. This is their contact before any new phase has grown."]}, "run_times": ["search of a film's placings with PET-MAD (132 atoms): 105 s on 16 vCPUs (Intel Xeon).", "r²SCAN+rVV10 relaxation of a slab, 5 runs (24 to 132 atoms): 39 to 522 s each on 16 vCPUs (AMD EPYC, Intel Xeon).", "r²SCAN+rVV10 levels of a slab (132 atoms): 119 s on 16 vCPUs (Intel Xeon)."]}